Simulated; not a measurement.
{"formula": "MgWO4", "space_group": "P2/c", "property": "relaxed structure and ground state", "method": {"name": "AM05", "program": "VASP 6.6.1", "in_general": "The crystal is relaxed with density functional theory in VASP, a plane-wave PAW code, using AM05, a GGA functional, with spin. DFT starts from a learned potential's guess (PET-MAD or PET-OMat) where that lies near the starting structure, and from the starting structure too where the guess goes far. A few collinear magnetic orders are tried wherever a moment survives, and the relaxation keeps the starting symmetry unless such an order lowers it. All this is at 0 K, for perfectly ordered crystals, without zero-point energy, spin–orbit coupling, a Hubbard U or long-range dispersion forces. VASP gives the energies, forces and stresses, and our own optimiser moves the atoms and the cell, with the stress corrected for the finite cutoff."}, "structure": {"cell": {"a": 4.707, "b": 5.7, "c": 4.929, "beta": 90.64}, "sites": [["Mg", "2e", 0, 0.172, 0.25], ["W", "2f", 0.5, 0.6806, 0.25], ["O", "4g", 0.2427, 0.1242, 0.601], ["O", "4g", 0.2856, 0.3932, 0.0638]], "relaxed_in": "AM05", "starting_structure": "a measured one from the Crystallography Open Database", "before_relaxation": {"space_group": "P2/c", "cell": {"a": 4.695, "b": 5.683, "c": 4.937, "beta": 90.93}, "sites": [["Mg", "2e", 0, 0.175, 0.25], ["W", "2f", 0.5, 0.6818, 0.25], ["O", "4g", 0.245, 0.123, 0.599], ["O", "4g", 0.28, 0.394, 0.065]]}}, "values": {"volume_Å3_per_atom": 11.02, "density_g_per_cm3": 6.83, "band_gap_eV": 3.39, "least_direct_gap_eV": 3.48, "magnetic_order": "none"}, "measured": ["Measured at an unlisted temperature: a = 4.695 Å, b = 5.683 Å, c = 4.937 Å and β = 90.93° (Zeitschrift für Kristallographie 207, 193, 1993; COD 9013903). The relaxed volume is 0.4% larger. In the measured cell, the relaxed fractional coordinates put every atom within 0.03 Å of its measured place."], "notes_on_the_results": {"notes": ["Relaxed MgWO₄: space group P2/c, 12 atoms in the primitive cell, 11.02 Å³ per atom, 6.83 g/cm³", "Neighbours: Mg has 6 O (2 at 2.07, 2 at 2.08 and 2 at 2.17 Å) [MgO₆ octahedron, angles 78 to 105°]. W has 6 O (2 at 1.80, 2 at 1.90 and 2 at 2.13 Å) [WO₆ octahedron, uneven bonds, angles 74 to 103°]. O1 has 1 W at 1.80 Å and 2 Mg at 2.08 and 2.17 Å. O2 has 2 W at 1.90 and 2.13 Å and 1 Mg at 2.07 Å. The shortest Mg–Mg distance is 3.15 Å, W–W 3.21 Å and Mg–W 3.49 Å.", "Elemental O couldn't be calculated in AM05, so there is no formation energy.", "Magnetism: no moments survive from a start with parallel spins.", "Band gap (AM05): 3.39 eV, indirect, from the zone-boundary point k = (0.5, 0, 0) to the zone-boundary point k = (0, 0.5, 0). The least direct gap is 3.48 eV, at the zone-boundary point k = (0, 0.5, 0). Here k is in the reciprocal axes of the conventional cell."]}, "run_times": {"this_calculation": ["VASP, AM05 single point, 2 runs (12 atoms): 44 s (36 k-points, spin-polarised, light settings) and 2.1 min (144 k-points) on 16 vCPUs (AMD EPYC).", "The learned potential PET-OMat, finite-difference Hessian to precondition DFT's relaxation (12 atoms): 10 s on 4 vCPUs (AMD EPYC).", "VASP, AM05 relaxation (12 atoms, 36 k-points, 4 steps): 3.0 min on 16 vCPUs (AMD EPYC).", "VASP, AM05 single point with band energies (12 atoms, 72 k-points, bands at 188 k-points): 2.3 min on 16 vCPUs (Intel Xeon).", "Together these used 2.2 vCPU-hours."]}}